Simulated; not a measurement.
{"formula": "Ba6As3O", "space_group": "Cmc2_1", "property": "magnetic ground state among collinear orders", "method": {"name": "r²SCAN+rVV10", "program": "dft", "known_error": "On metals with no moment on V to Ni or in an f shell in our tests, it told rightly whether a magnet has a net moment or is an antiferromagnet in 4 of 7, gave moments to 7 of 18 that have no magnetic order, and made weak magnets' moments several times too large. Its competing phases and elements may have used one too. Put on one zero, their energies agreed within 0.13 meV per atom in nine of ten, but about one magnetic run in fifty ended in another state."}, "notes": ["The moments are spins alone, and a site's is that within a sphere whose radius is about 0.4 of its atom's shortest bond.", "A label such as Ba4 counts that element's sites, in the structure's order.", "The polarisation is averaged over about 0.1 eV.", "r²SCAN+rVV10 can give a metal moments that are too large, or that the real one lacks, and can choose the wrong order."], "caution": "Some of these results are doubtful; see the notes after them.", "values": {"magnetic_order": "ferromagnetic", "kind_of_order_is_decided_in_this_method": false, "net_moment_μB_per_formula_unit": 0.88, "magnetisation_T": 0.027, "site_moments_μB": {"Ba4": 0.04}, "spin_polarisation_at_fermi_level_percent": 71, "list_of_orders": [{"order": "parallel spins", "energy_meV_per_magnetic_atom": 0}, {"order": "no moments", "energy_meV_per_magnetic_atom": 47}]}, "structure": {"cell": {"a": 12.676, "b": 15.778, "c": 7.624}, "sites": [["Ba", "4a", 0, 0.0394, 0], ["Ba", "4a", 0, 0.2118, 0.4726], ["Ba", "8b", 0.1502, 0.2598, 0.9932], ["Ba", "8b", 0.1534, 0.4836, 0.4587], ["As", "4a", 0, 0.3788, 0.7374], ["As", "8b", 0.1811, 0.1049, 0.69], ["O", "4a", 0, 0.1807, 0.1399]], "relaxed_in": "r²SCAN+rVV10", "starting_structure": "a calculated one from the Alexandria database"}, "ground_state": {"method": "r²SCAN+rVV10", "program": "dft", "energy_above_hull_meV_per_atom": 73}, "notes_on_the_results": {"notes": ["By their coarse meshes of k-points, the list's energies can be several meV off.", "The magnetic order is undecided, since no order with opposed spins was tried. The values are for parallel spins.", "This is the lowest state found from two collinear starts. The list's distances and energies, per magnetic atom, are from rougher runs with fewer k-points, on the structure relaxed from parallel spins. With the two compared states relaxed and with the full k-points, the best other state lies 45 meV per magnetic atom higher. Most of the moment lies outside the spheres of the atoms that count as magnetic, so these energies aren't couplings between those atoms' spins. The atoms that count as magnetic here are 1/3 of the Ba."]}}